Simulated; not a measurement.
{"series": "Core levels of the products of the adsorption of the compounds MH4 on bare monoclinic HfO₂(001)", "what_changes": "the central atom M", "about": "These values are gathered from the members' own records, and the series may have further members that aren't given here. A pair of members is compared in the methods that have both. The methods disagree on it if two put it in opposite orders, each by more than any stated margin, and it's otherwise too close to tell if one is within that margin. Signs are counted likewise. A percentage is null where the mean size is within the margin. Agreement between methods doesn't show that they're right.", "quantities": [{"quantity": "shift of the named atom's line from the free molecule's, in eV", "methods_and_checks": ["Plane-wave PAW DFT in VASP 6.6.1, as the difference of total energies with and without a core hole, corrected on a surface for the hole's periodic images. Each functional takes the same structure, which r²SCAN+rVV10 in our DFT code relaxed, mostly from a learned potential's proposal. Each element's binding energies are tied to one measured line, so the functionals' agreement on their size shows little, and it's their changes between members that test them. The runs have a frozen core, and on our test molecules r²SCAN's 2p shifts of Al, Si, P and S were on average 6 to 7% larger than all-electron PySCF's, by up to 0.6 eV, and some metals' were off by as large a share or more. A small shift whose initial- and final-state parts nearly cancel can be off by a larger one. A member with unlike atoms of an element gives the sort that its note names. Unless the quantity names an element, that atom can be of another element from one member to the next, as the one that binds comes first. Outside metals each face has its own zero, its vacuum level, so a change of binding energy between faces includes that of their potentials, and spectra wouldn't show it as it stands. Members can differ in their site and coverage, and their own records have the known errors."], "members": [{"member": "SiH4", "note": "2p3/2 of Si in SiH3, bonded to 3 H, and to O of the surface; counted from free SiH4's Si bonded to 4 H; its sort is unchecked against measurements", "r²SCAN": 0.45, "HSE06": 0.52, "PBEsol": 0.32}, {"member": "GeH4", "note": "3d5/2 of Ge in GeH3, bonded to 3 H, and to O of the surface; counted from free GeH4's Ge bonded to 4 H; its sort is unchecked against measurements", "r²SCAN": -0.23, "HSE06": -0.18, "PBEsol": -0.28}], "agreement": {"margin": 0.1, "all methods": {"on_each_member's_sign": {"agree": 2, "disagree": 0}, "on_each_pair's_order": {"agree": 1, "disagree": 0}}, "HSE06 against r²SCAN": {"on_each_member's_sign": {"agree": 2, "disagree": 0}, "on_each_pair's_order": {"agree": 1, "disagree": 0}, "mean_difference": 0.06, "mean_absolute_difference_as_percent_of_the_mean_size": 17.6, "mean_absolute_difference_in_changes_between_members_as_percent_of_their_mean_size": 2.9}, "PBEsol against r²SCAN": {"on_each_member's_sign": {"agree": 2, "disagree": 0}, "on_each_pair's_order": {"agree": 1, "disagree": 0}, "mean_difference": -0.09, "mean_absolute_difference_as_percent_of_the_mean_size": 26.5, "mean_absolute_difference_in_changes_between_members_as_percent_of_their_mean_size": 11.8}}}, {"quantity": "shift from the substrate's own line, of a surface atom that the species has changed, in eV", "methods_and_checks": ["Plane-wave PAW DFT in VASP 6.6.1, as the difference of total energies with and without a core hole, corrected on a surface for the hole's periodic images. Each functional takes the same structure, which r²SCAN+rVV10 in our DFT code relaxed, mostly from a learned potential's proposal. Each element's binding energies are tied to one measured line, so the functionals' agreement on their size shows little, and it's their changes between members that test them. The runs have a frozen core, and on our test molecules r²SCAN's 2p shifts of Al, Si, P and S were on average 6 to 7% larger than all-electron PySCF's, by up to 0.6 eV, and some metals' were off by as large a share or more. A small shift whose initial- and final-state parts nearly cancel can be off by a larger one. A member with unlike atoms of an element gives the sort that its note names. Unless the quantity names an element, that atom can be of another element from one member to the next, as the one that binds comes first. Outside metals each face has its own zero, its vacuum level, so a change of binding energy between faces includes that of their potentials, and spectra wouldn't show it as it stands. Members can differ in their site and coverage, and their own records have the known errors."], "members": [{"member": "SiH4", "note": "1s of surface O bonded to 2 Hf, and to Si of the species; its sort is unchecked against measurements", "r²SCAN": 1.44, "HSE06": 1.43, "PBEsol": 1.33}, {"member": "GeH4", "note": "1s of surface O bonded to Hf, and to Ge of the species; its sort is unchecked against measurements", "r²SCAN": 0.16, "HSE06": 0.12, "PBEsol": 0.13}], "agreement": {"margin": 0.1, "all methods": {"on_each_member's_sign": {"agree": 2, "disagree": 0}, "on_each_pair's_order": {"agree": 1, "disagree": 0}}, "HSE06 against r²SCAN": {"on_each_member's_sign": {"agree": 2, "disagree": 0}, "on_each_pair's_order": {"agree": 1, "disagree": 0}, "mean_difference": -0.025, "mean_absolute_difference_as_percent_of_the_mean_size": 3.1, "mean_absolute_difference_in_changes_between_members_as_percent_of_their_mean_size": 2.3}, "PBEsol against r²SCAN": {"on_each_member's_sign": {"agree": 2, "disagree": 0}, "on_each_pair's_order": {"agree": 1, "disagree": 0}, "mean_difference": -0.07, "mean_absolute_difference_as_percent_of_the_mean_size": 8.7, "mean_absolute_difference_in_changes_between_members_as_percent_of_their_mean_size": 6.2}}}]}